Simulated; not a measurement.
{"formula": "Mg2RhPt9", "space_group": "P4/mmm", "property": "magnetocrystalline anisotropy and orbital moments", "method": {"name": "r²SCAN with spin–orbit coupling, in the projected form, by second variation, summed by tetrahedra", "program": "dft", "known_error": "On 20 ferromagnetic metals in our tests, given their measured structures and orders, it had the measured easy direction for 16 and the anisotropy constant within a factor of two for 10, but another order can reverse its sign. r²SCAN has no unique form for spins that can tilt. On 60 random magnets with small cells, in the DFT code but with smearing, older PAW data and coarser k-meshes, the spin–orbit part in its multicollinear form, which we trust less, differed from the projected form's by a median of 21%, and had the other sign for 6. In the projected form, second variation came within 10% of self-consistent runs for 56 of the 58 of those that had both."}, "notes": ["With so heavy an element, second variation can be a third off a self-consistent result.", "The anisotropy is for 0 K, and includes the dipolar energy. We haven't tested the orbital moments against measurements.", "An element's sites are numbered as they come in the structure.", "The remaining notes are on the crystal's structure and ground state.", "The magnetic orders were compared without spin–orbit coupling, which is strong on Rh, and can change which is lowest.", "r²SCAN can give a metal moments that are too large, or that the real one lacks, and can choose the wrong order."], "caution": "The crystal's structure or ground state is in some doubt; see the notes after the results.", "values": {"anisotropy_constant_MJ_per_m3": -1.14, "anisotropy_energy_meV_per_magnetic_atom": -1.3, "easy_plane_at_right_angles_to": "c", "direction_is_clear_of_the_k_point_error": true, "orbital_moments_μB": {"spins along c": {"Rh": 0.005, "Pt1": 0.06, "Pt3": 0.01, "Pt4": 0.039}, "spins along a": {"Rh": 0.039, "Pt1": 0.05, "Pt3": 0.01, "Pt4": 0.043}}}, "structure": {"cell": {"a": 3.919, "c": 11.797}, "sites": [["Mg", "2g", 0, 0, 0.3348], ["Rh", "1a", 0, 0, 0], ["Pt", "1c", 0.5, 0.5, 0], ["Pt", "2e", 0, 0.5, 0.5], ["Pt", "2h", 0.5, 0.5, 0.3336], ["Pt", "4i", 0, 0.5, 0.1658]], "relaxed_in": "r²SCAN", "starting_structure": "a calculated one from the Alexandria database"}, "ground_state": {"method": "r²SCAN", "program": "dft", "energy_above_hull_meV_per_atom": 4, "magnetic_order": "antiferromagnetic", "kind_of_order_is_decided_in_this_method": false}, "notes_on_the_results": {"notes": ["In the calculated order, spins are parallel out to 11.76 Å, and opposed in all of the Rh–Rh pairs at 11.80 Å and in none at 12.39 Å. The real crystal's pattern can be another.", "Spin–orbit coupling is added to the collinear state by second variation. In r²SCAN the spin moments within atomic spheres are Rh ±0.86, Pt1 ±0.18, Pt3 ±0.05, Pt4 ±0.18 μB.", "The spins lie in the plane at right angles to c. Along c they cost 1.29 meV per magnetic atom more, so K = −1.14 MJ/m³, to within about 0.05 from the k-points and how they are summed.", "In meV per magnetic atom, the energy along a less that along c is made of −1.37 from spin–orbit coupling in second variation with smearing, +0.09 from removing the smearing and −0.01 from the dipolar fields between the atoms (without a sample's shape). Half the change in each element's spin–orbit energy is Mg +0.00, Rh +0.97, Pt −1.69. That splits what two elements cause together equally between them, and would add up to the first part if second order were exact. Here the shares add up to −0.72, which is far from it, so they are at best a rough guide to which element causes the anisotropy.", "Orbital moments are means over a site's atoms, projected on orthogonalised (Löwdin) atomic orbitals, in second variation, and positive where parallel to the atom's spin.", "The dipolar part is summed over the spin density of the run without spin–orbit coupling. It leaves out each atom's field on itself, taking an atom to be all the points that lie nearest to it.", "In its projected form, r²SCAN sees the spin density only along the direction that is being tested, so a tilt of the spins away from that direction has no exchange field.", "The moments in this calculation differ from the ground state's by up to 0.13 μB, so it may be in another electronic state, with another anisotropy.", "By the DFT code's own check, second variation's spin–orbit part may be off even in sign, through terms of higher order in the coupling or too coarse a k-mesh.", "The finest k-mesh has 784 points. The directions' energies are summed on it by tetrahedra, which have no smearing but converge more slowly with the k-mesh. The density, the spin and orbital moments and the elements' shares have a Gaussian smearing of 0.1 eV. The PAW data and the cutoff, of 627 eV, are the defaults of the DFT code.", "The remaining notes are on the crystal's structure and ground state.", "The magnetic order is undecided, since the lowest states are too close to rank with confidence."]}, "run_times": {"this_property": ["r²SCAN single point (24 atoms, 98 k-points, spin-polarised): 84 s on 8 vCPUs (Intel Xeon).", "NumPy and SciPy, dipolar sum over the spin density: 24 s on 8 vCPUs (Intel Xeon).", "r²SCAN single point with force-theorem magnetic anisotropy, continued from the converged state, 2 runs (24 atoms, 98 k-points, spin-polarised): 3.3 min and 9.5 min (784-point k-mesh for the non-self-consistent bands) on 8 vCPUs (Intel Xeon).", "Together these used 1.9 vCPU-hours."]}}